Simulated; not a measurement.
{"series": "Responses to fields and strains: ZrO2 with n Mg on cation sites and n anion vacancies, in a cell of 32 formula units, as a (111) film at +2% strain", "what_changes": "the number n", "about": "These values are gathered from the members' own records, and the series may have further members that aren't given here. A pair of members is compared in the methods that have both. The methods disagree on it if two put it in opposite orders, each by more than any stated margin, and it's otherwise too close to tell if one is within that margin. Signs are counted likewise. A percentage is null where the mean size is within the margin. Agreement between methods doesn't show that they're right.", "quantities": [{"quantity": "the polar phase's static permittivity normal to the film", "methods_and_checks": ["DFT, for one domain at 0 K, from structures that the learned potential PET-MAD proposed. Each functional has its own relaxations. Against measurements, the static permittivity of stress-free cells in r²SCAN+rVV10 had errors of −31 to +145% (8 values) in HfO2 and its alloys and −11 to +27% (6 values) in ZrO2 and its alloys."], "members": [{"member": "n = 0 (Zr32O64)", "r²SCAN+rVV10": 26.5, "r²SCAN": 27.6, "PBEsol": 27.9, "LDA": 25.9}, {"member": "n = 1 (Zr31MgO63)", "r²SCAN+rVV10": 27.5, "r²SCAN": 27.7, "PBEsol": 28.8, "LDA": 29.5}, {"member": "n = 2 (Zr30Mg2O62)", "note": "No value in r²SCAN+rVV10. It distorted past our own limits for counting it as that phase, or changed its variant."}], "agreement": {"margin": 0.3, "all methods": {"on_each_member's_sign": {"agree": 2, "disagree": 0}, "on_each_pair's_order": {"agree": 0, "disagree": 0, "too_close_to_tell": 1}}, "r²SCAN against r²SCAN+rVV10": {"on_each_member's_sign": {"agree": 2, "disagree": 0}, "on_each_pair's_order": {"agree": 0, "disagree": 0, "too_close_to_tell": 1}, "mean_difference": 0.65, "mean_absolute_difference_as_percent_of_the_mean_size": 2.4, "mean_absolute_difference_in_changes_between_members_as_percent_of_their_mean_size": 90.0}, "PBEsol against r²SCAN+rVV10": {"on_each_member's_sign": {"agree": 2, "disagree": 0}, "on_each_pair's_order": {"agree": 1, "disagree": 0}, "mean_difference": 1.35, "mean_absolute_difference_as_percent_of_the_mean_size": 5.0, "mean_absolute_difference_in_changes_between_members_as_percent_of_their_mean_size": 10.0}, "LDA against r²SCAN+rVV10": {"on_each_member's_sign": {"agree": 2, "disagree": 0}, "on_each_pair's_order": {"agree": 1, "disagree": 0}, "mean_difference": 0.7, "mean_absolute_difference_as_percent_of_the_mean_size": 4.8, "mean_absolute_difference_in_changes_between_members_as_percent_of_their_mean_size": 260.0}}}, {"quantity": "the polar phase's e33, in C/m²", "methods_and_checks": ["DFT, for one domain at 0 K, from structures that the learned potential PET-MAD proposed. Each functional has its own relaxations. Signs are for an axis along the polarisation, as counted from the fluorite structure. This quantity wasn't checked against measurements in HfO2 or ZrO2."], "members": [{"member": "n = 0 (Zr32O64)", "r²SCAN+rVV10": -1.62, "r²SCAN": -1.57, "PBEsol": -1.53, "LDA": -1.61}, {"member": "n = 1 (Zr31MgO63)", "r²SCAN+rVV10": -1.28, "r²SCAN": -1.28, "PBEsol": -1.21, "LDA": -1.17}, {"member": "n = 2 (Zr30Mg2O62)", "note": "No value in r²SCAN+rVV10. It distorted past our own limits for counting it as that phase, or changed its variant."}], "agreement": {"margin": 0.015, "all methods": {"on_each_member's_sign": {"agree": 2, "disagree": 0}, "on_each_pair's_order": {"agree": 1, "disagree": 0}}, "r²SCAN against r²SCAN+rVV10": {"on_each_member's_sign": {"agree": 2, "disagree": 0}, "on_each_pair's_order": {"agree": 1, "disagree": 0}, "mean_difference": 0.025, "mean_absolute_difference_as_percent_of_the_mean_size": 1.7, "mean_absolute_difference_in_changes_between_members_as_percent_of_their_mean_size": 14.7}, "PBEsol against r²SCAN+rVV10": {"on_each_member's_sign": {"agree": 2, "disagree": 0}, "on_each_pair's_order": {"agree": 1, "disagree": 0}, "mean_difference": 0.08, "mean_absolute_difference_as_percent_of_the_mean_size": 5.5, "mean_absolute_difference_in_changes_between_members_as_percent_of_their_mean_size": 5.9}, "LDA against r²SCAN+rVV10": {"on_each_member's_sign": {"agree": 2, "disagree": 0}, "on_each_pair's_order": {"agree": 1, "disagree": 0}, "mean_difference": 0.06, "mean_absolute_difference_as_percent_of_the_mean_size": 4.1, "mean_absolute_difference_in_changes_between_members_as_percent_of_their_mean_size": 29.4}}}, {"quantity": "the polar phase's d33 with its plane clamped, in pm/V", "methods_and_checks": ["DFT, for one domain at 0 K, from structures that the learned potential PET-MAD proposed. Each functional has its own relaxations. Signs are for an axis along the polarisation, as counted from the fluorite structure. This quantity wasn't checked against measurements in HfO2 or ZrO2."], "members": [{"member": "n = 0 (Zr32O64)", "r²SCAN+rVV10": -1.13, "r²SCAN": -1.21, "PBEsol": -0.85, "LDA": -0.52}, {"member": "n = 1 (Zr31MgO63)", "r²SCAN+rVV10": 1.33, "r²SCAN": 0.39, "PBEsol": 1.51, "LDA": 5.75}, {"member": "n = 2 (Zr30Mg2O62)", "note": "No value in r²SCAN+rVV10. It distorted past our own limits for counting it as that phase, or changed its variant."}], "agreement": {"margin": 0.05, "all methods": {"on_each_member's_sign": {"agree": 2, "disagree": 0}, "on_each_pair's_order": {"agree": 1, "disagree": 0}}, "r²SCAN against r²SCAN+rVV10": {"on_each_member's_sign": {"agree": 2, "disagree": 0}, "on_each_pair's_order": {"agree": 1, "disagree": 0}, "mean_difference": -0.51, "mean_absolute_difference_as_percent_of_the_mean_size": 41.5, "mean_absolute_difference_in_changes_between_members_as_percent_of_their_mean_size": 35.0}, "PBEsol against r²SCAN+rVV10": {"on_each_member's_sign": {"agree": 2, "disagree": 0}, "on_each_pair's_order": {"agree": 1, "disagree": 0}, "mean_difference": 0.23, "mean_absolute_difference_as_percent_of_the_mean_size": 18.7, "mean_absolute_difference_in_changes_between_members_as_percent_of_their_mean_size": 4.1}, "LDA against r²SCAN+rVV10": {"on_each_member's_sign": {"agree": 2, "disagree": 0}, "on_each_pair's_order": {"agree": 1, "disagree": 0}, "mean_difference": 2.51, "mean_absolute_difference_as_percent_of_the_mean_size": 204.5, "mean_absolute_difference_in_changes_between_members_as_percent_of_their_mean_size": 154.9}}}, {"quantity": "the tetragonal phase's static permittivity normal to the film, with its fourfold axis at about 55° to the film's normal", "methods_and_checks": ["DFT, for one domain at 0 K, from structures that the learned potential PET-MAD proposed. Each functional has its own relaxations. Against measurements, the static permittivity of stress-free cells in r²SCAN+rVV10 had errors of −31 to +145% (8 values) in HfO2 and its alloys and −11 to +27% (6 values) in ZrO2 and its alloys."], "members": [{"member": "n = 0 (Zr32O64)", "r²SCAN+rVV10": 32.8, "r²SCAN": 33.8, "PBEsol": 34.2, "LDA": 31.1}, {"member": "n = 1 (Zr31MgO63)", "note": "In every method the tetragonal cell has distorted with the cell's own period, and only 52 to 70% of the Hf and Zr that could have eight bonds keep them. That can halve its permittivity.", "r²SCAN+rVV10": 28.9, "r²SCAN": 29.5, "PBEsol": 29.7, "LDA": 28.3}, {"member": "n = 2 (Zr30Mg2O62)", "note": "In every method the tetragonal cell has distorted with the cell's own period, and only 40 to 44% of the Hf and Zr that could have eight bonds keep them. That can halve its permittivity.", "r²SCAN+rVV10": 25.2, "r²SCAN": 26.3, "PBEsol": 26.5}], "agreement": {"margin": 0.3, "all methods": {"on_each_member's_sign": {"agree": 3, "disagree": 0}, "on_each_pair's_order": {"agree": 3, "disagree": 0}}, "r²SCAN against r²SCAN+rVV10": {"on_each_member's_sign": {"agree": 3, "disagree": 0}, "on_each_pair's_order": {"agree": 3, "disagree": 0}, "mean_difference": 0.9, "mean_absolute_difference_as_percent_of_the_mean_size": 3.1, "mean_absolute_difference_in_changes_between_members_as_percent_of_their_mean_size": 6.6}, "PBEsol against r²SCAN+rVV10": {"on_each_member's_sign": {"agree": 3, "disagree": 0}, "on_each_pair's_order": {"agree": 3, "disagree": 0}, "mean_difference": 1.17, "mean_absolute_difference_as_percent_of_the_mean_size": 4.0, "mean_absolute_difference_in_changes_between_members_as_percent_of_their_mean_size": 7.9}, "LDA against r²SCAN+rVV10": {"on_each_member's_sign": {"agree": 2, "disagree": 0}, "on_each_pair's_order": {"agree": 1, "disagree": 0}, "mean_difference": -1.15, "mean_absolute_difference_as_percent_of_the_mean_size": 3.7, "mean_absolute_difference_in_changes_between_members_as_percent_of_their_mean_size": 28.2}}}, {"quantity": "the monoclinic phase's static permittivity normal to the film, with its long axis (when stress-free) at about 55° to the film's normal, its twofold axis at about 55° to the film's normal and the normal within its obtuse angle", "methods_and_checks": ["DFT, for one domain at 0 K, from structures that the learned potential PET-MAD proposed. Each functional has its own relaxations. Against measurements, the static permittivity of stress-free cells in r²SCAN+rVV10 had errors of −31 to +145% (8 values) in HfO2 and its alloys and −11 to +27% (6 values) in ZrO2 and its alloys."], "members": [{"member": "n = 0 (Zr32O64)", "r²SCAN+rVV10": 22.0, "r²SCAN": 22.4, "PBEsol": 22.8, "LDA": 21.4}, {"member": "n = 1 (Zr31MgO63)", "r²SCAN+rVV10": 21.2, "r²SCAN": 21.5, "PBEsol": 21.9, "LDA": 20.9}, {"member": "n = 2 (Zr30Mg2O62)", "r²SCAN+rVV10": 20.4, "r²SCAN": 20.8, "PBEsol": 21.2}], "agreement": {"margin": 0.2, "all methods": {"on_each_member's_sign": {"agree": 3, "disagree": 0}, "on_each_pair's_order": {"agree": 3, "disagree": 0}}, "r²SCAN against r²SCAN+rVV10": {"on_each_member's_sign": {"agree": 3, "disagree": 0}, "on_each_pair's_order": {"agree": 3, "disagree": 0}, "mean_difference": 0.367, "mean_absolute_difference_as_percent_of_the_mean_size": 1.7, "mean_absolute_difference_in_changes_between_members_as_percent_of_their_mean_size": 6.3}, "PBEsol against r²SCAN+rVV10": {"on_each_member's_sign": {"agree": 3, "disagree": 0}, "on_each_pair's_order": {"agree": 3, "disagree": 0}, "mean_difference": 0.767, "mean_absolute_difference_as_percent_of_the_mean_size": 3.6, "mean_absolute_difference_in_changes_between_members_as_percent_of_their_mean_size": 6.3}, "LDA against r²SCAN+rVV10": {"on_each_member's_sign": {"agree": 2, "disagree": 0}, "on_each_pair's_order": {"agree": 1, "disagree": 0}, "mean_difference": -0.45, "mean_absolute_difference_as_percent_of_the_mean_size": 2.1, "mean_absolute_difference_in_changes_between_members_as_percent_of_their_mean_size": 37.5}}}]}